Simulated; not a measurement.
{"formula": "In3AlSb4", "space_group": "P-43m", "property": "electric field gradients and quadrupole couplings", "method": {"name": "r²SCAN+rVV10", "program": "dft", "known_error": "In our tests on 74 crystals, 83 quadrupole couplings of various elements lay typically 10% from the measured ones, and within 25% four times in five, though small ones can be far off."}, "notes": ["The gradients are for atoms at rest. Vzz is the tensor's principal value of largest size. A coupling is the size of eQVzz/h, for the isotope's tabulated quadrupole moment Q (Stone, IAEA, INDC(NDS)-0833, 2021).", "Spin–orbit coupling is left out, which can move the gradients at and beside In and Sb. In our tests it moved some heavy elements' by next to nothing, and Bi's in Bi₂Se₃ by over half.", "The remaining notes are on the crystal's structure and ground state.", "Without spin–orbit coupling, a narrow gap in r²SCAN+rVV10 of a compound of Sb, Te, Hg or Tl can be too wide as well as too narrow.", "With spin–orbit coupling a gap in r²SCAN+rVV10 is usually too narrow, so it needn't be nearer the real one than the gap without."], "values": {"sites": {"In": {"Vzz_1e21_V_per_m2": 2.03, "asymmetry": 0.0, "isotope": "115In", "quadrupole_coupling_size_MHz": 38.0, "highest_NQR_line_MHz": 6.33}, "Al": {"Vzz_1e21_V_per_m2": 0.0}, "Sb": {"Vzz_1e21_V_per_m2": -2.56, "asymmetry": 0.0, "Vzz_axis": "along ⟨111⟩ (towards a neighbouring Al)", "isotope": "121Sb", "quadrupole_coupling_size_MHz": 33.6, "highest_NQR_line_MHz": 10.1}}}, "structure": {"cell": {"a": 6.427}, "sites": [["In", "3c", 0, 0.5, 0.5], ["Al", "1a", 0, 0, 0], ["Sb", "4e", 0.2415, 0.2415, 0.2415]], "relaxed_in": "r²SCAN+rVV10", "starting_structure": "an ordered model of a disordered alloy, made by putting other elements into a structure from the Materials Project or the Crystallography Open Database and relaxing it with the learned potential PET-OMat"}, "ground_state": {"method": "r²SCAN+rVV10", "program": "dft", "energy_above_hull_meV_per_atom": 6, "magnetic_order": "none"}, "notes_on_the_results": {"notes": ["Among the atoms of Sb, Vzz lies along 4 different directions.", "By Löwdin's projections, Sb's p orbital along the axis of Vzz holds 1.19 electrons, and the two across it 1.18 each on average. These counts move charge from anions to cations, so they compare only between sites with like neighbours, and to about 0.03 electron. In our tests an imbalance of under 0.2 electron followed the gradient poorly.", "The remaining notes are on the crystal's structure and ground state.", "Another structure of this formula, one built by analogy with a form of In₃GaSb₄, in space group I-42m, lies 5 meV per atom below the crystal."]}, "run_times": {"this_property": ["r²SCAN+rVV10 single point with electric field gradients (8 atoms, 128 k-points): 8 s on 4 vCPUs (AMD EPYC).", "r²SCAN+rVV10 single point (8 atoms, 128 k-points): 10 s on 4 vCPUs (AMD EPYC).", "Together these used 72 vCPU-seconds."]}}